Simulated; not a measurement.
{"formula": "CoSe2", "space_group": "Pa-3", "property": "sound speeds, the Debye temperature, and rough estimates of the thermal conductivity", "method": {"name": "Christoffel's equation for sound, starting from the crystal as relaxed in rVV10", "program": "VASP 6.6.1", "run_in": "rVV10", "by_quantity": ["Debye temperature, longitudinal speed of sound, transverse speed of sound: rVV10, from the elastic constants"], "in_general": "The elastic constants, from strained cells in the ground state's own method, give the speeds and the Debye temperature. Cahill's model gives the conductivity of a glass, and Slack's formula a rough one for the crystal, with no scattering calculated and the anharmonicity guessed from Poisson's ratio. In our test on 51 measured crystals, with r²SCAN's elastic constants, Slack's was typically off by a factor of 2.6, either way. The ground state's own program gives the stresses. Our own scripts fit the elastic constants to them, and apply the published formulas.", "caveats": ["The ground state's runs didn't search the filling of the open d or f shell, so a state of lower energy, perhaps with a gap, may have been missed."]}, "structure": {"cell": {"a": 5.95}, "sites": [["Co", "4a", 0, 0, 0], ["Se", "8c", 0.3757, 0.3757, 0.3757]], "relaxed_in": "rVV10", "starting_structure": "a measured one from the Crystallography Open Database"}, "values": {"longitudinal_sound_speed_of_a_polycrystal_in_km/s": 4.91, "shear_sound_speed_of_a_polycrystal_in_km/s": 2.82, "Debye_mean_of_the_sound_speeds_in_km/s": 3.13, "highest_sound_speed_in_any_direction_in_km/s": 5.01, "lowest_sound_speed_in_any_direction_in_km/s": 2.74, "acoustic_impedance_of_a_polycrystal_in_MRayl": 33.6, "Debye_temperature_from_the_elastic_constants_in_K": 359, "least_lattice_thermal_conductivity_at_300_K_by_Cahill's_model_in_W/(m_K)": 0.8, "lattice_thermal_conductivity_at_300_K_by_Slack's_formula_in_W/(m_K)": null}, "notes_on_the_results": {"notes": ["Sound, from the elastic constants by VASP's rVV10: in a polycrystal 4.91 km/s lengthwise and 2.82 in shear, from a bulk modulus of 92.4 GPa, a shear modulus of 54.5 GPa and a density of 6.84 g/cm³. Its acoustic impedance is 33.6 MRayl.", "The three waves' speeds in km/s are 5.01, 2.74 and 2.74 along a. Over all directions they range from 2.74 to 5.01.", "Debye temperature: 359 K, from a mean speed of 3.13 km/s, which is over the single crystal's directions and weights the slowest waves most.", "Cahill's model gives 0.80 W/(m K) at 300 K for the conductivity that its lattice would have as a glass, which is roughly the least that it could have.", "In rVV10 it is a metal, whose electrons carry and scatter heat, so Slack's estimate is left out."]}, "run_times": {"this_calculation": ["The learned potential PET-OMat, finite-difference Hessian to precondition DFT's relaxation, 3 runs (12 atoms): 10 s each on 4 vCPUs (AMD EPYC), summing to 30 s.", "VASP, rVV10 relaxation in a fixed cell for the elastic constants, 3 runs (12 atoms, 10×10×10 k-mesh, spin-polarised): from 9.4 min (2 steps) to 98 min (3 steps) on 16 vCPUs (AMD EPYC), summing to 2.7 h.", "Together these used 43 vCPU-hours."]}}